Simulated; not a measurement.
{"formula": "Cu2ZnO4", "space_group": "I4_1/amd", "property": "effective masses", "method": {"name": "r²SCAN without spin–orbit coupling or phonons, as the bare bands' conductivity masses, averaged over each edge's carriers at 300 K", "program": "The DFT code and BoltzTraP2 26.3.1"}, "notes": ["A carrier's mass is the harmonic mean over directions.", "The distance to the next band is the least at one k-point, among the states within 0.1 eV of the edge.", "Coordinates of k are in the reciprocal axes of the conventional cell.", "The remaining notes are on the crystal's structure and ground state.", "The gap of an oxide of Zn, Cd, In or tetravalent Sn in r²SCAN is often half the real one."], "caution": "Some of these results are doubtful; see the notes after them.", "values": {"electron_mass_mₑ": 2.0, "electron_masses_by_direction_mₑ": {"in the ab plane": 1.4, "along c": 16}, "electron_density_of_states_mass_mₑ": 6.7, "effective_density_of_conduction_states_at_300_K_per_cm3": 4.4e+20, "conduction_bottom_at": "near k = (0.49, 0.42, 0.45)", "distance_to_the_next_conduction_band_eV": 0.0, "hole_mass_mₑ": 3.2, "hole_masses_by_direction_mₑ": {"in the ab plane": 6.3, "along c": 1.6}, "hole_density_of_states_mass_mₑ": 9.4, "effective_density_of_valence_states_at_300_K_per_cm3": 7.2e+20, "valence_top_at": "Γ", "distance_to_the_next_valence_band_eV": 0.0}, "structure": {"origin_choice": 2, "cell": {"a": 5.405, "c": 10.469}, "sites": [["Cu", "8c", 0, 0, 0], ["Zn", "4b", 0, 0.25, 0.375], ["O", "16h", 0, 0.0223, 0.7486]], "relaxed_in": "r²SCAN", "starting_structure": "a calculated one from the Materials Project"}, "ground_state": {"method": "r²SCAN", "program": "dft", "energy_above_hull_meV_per_atom": 36, "magnetic_order": "none"}, "notes_on_the_results": {"notes": ["The gap of these bands, 0.66 eV, is well under HSE06's with spin–orbit coupling, 2.27, but HSE06 can overstate the gaps of such compounds, so either may be the nearer.", "The remaining notes are on the crystal's structure and ground state.", "The crystal lies 36 meV per atom above another structure of this formula, one from the Materials Project in space group Fd-3m."], "on_the_method": {"known_error": "We have no test on bands as narrow as its holes', whose masses depend strongly on the functional, and whose real carriers often hop as small polarons."}}, "run_times": {"this_property": ["r²SCAN single point with band energies, 2 runs (14 atoms, 147 k-points): 5 s (bands at 1 k-point) and 10 s (bands at 46 k-points) on 4 vCPUs (AMD EPYC).", "r²SCAN single point with band energies, 5 runs (14 atoms, 147 k-points): from 7 s (bands at 266 k-points) to 14 s (bands at 320 k-points) on 16 vCPUs (AMD EPYC), summing to 48 s.", "BoltzTraP2, band interpolation and Boltzmann transport (14 atoms, 8 bands, 621 irreducible k-points): 30 s on 4 vCPUs (AMD EPYC).", "Together these used 16 vCPU-minutes."]}}